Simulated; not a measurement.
{"formula": "CuGa2AsSe2", "space_group": "Cmc2_1", "property": "piezoelectric response", "method": {"name": "r²SCAN, from the Berry phases and stresses of strained cells, the Born charges and the vibrations at Γ, at 0 K", "program": "dft", "known_error": "In our tests of r²SCAN on three crystals like wurtzite, d₃₃ was 2 to 20% from the measured one, and a soft crystal's coefficients, or those whose electrons' and atoms' parts largely cancel, can be much further off."}, "notes": ["The coefficients are the independent ones of one domain, in Voigt's notation, with x along a and y in the plane of a and b. e is for a held strain, and d for a free crystal. Both change sign in the inverted crystal.", "The remaining notes are on the crystal's structure and ground state.", "r²SCAN puts Cu's and Ag's filled d levels too high, so such a compound's gap is typically 0.6 to 1.1 eV too narrow, and can close."], "caution": "Some of these results are doubtful; see the notes after them.", "values": {"largest_longitudinal_e_C_per_m2": 0.58, "largest_longitudinal_d_pC_per_N": 4.8, "largest_shear_d_pC_per_N": 7.9, "size_of_hydrostatic_d_pC_per_N": 3.3, "largest_longitudinal_g_mV_m_per_N": 30.2, "largest_thickness_coupling_k2_percent": 1.6, "largest_shear_thickness_coupling_k2_percent": 1.1, "largest_clamped_film_e31f_C_per_m2": 0.39, "largest_harvesting_figure_GPa": 1.1, "e_C_per_m2": {"e15": 0.05, "e24": 0.19, "e31": -0.06, "e32": -0.01, "e33": -0.58}, "d_pC_per_N": {"d15": 1.8, "d24": 7.9, "d31": 0.4, "d32": 1.2, "d33": -4.8}, "elastic_constants_GPa": {"C11": 112, "C12": 45.9, "C13": 32.0, "C22": 111, "C23": 32.6, "C33": 131, "C44": 24.6, "C55": 26.1, "C66": 32.9}}, "structure": {"cell": {"a": 11.905, "b": 6.869, "c": 6.599}, "sites": [["Cu", "4a", 0, 0.1682, 0], ["Ga", "8b", 0.1553, 0.3238, 0.4846], ["As", "4a", 0, 0.1472, 0.3544], ["Se", "8b", 0.1669, 0.3335, 0.8659]], "relaxed_in": "r²SCAN", "starting_structure": "a calculated one from the Alexandria database"}, "ground_state": {"method": "r²SCAN", "program": "dft", "energy_above_hull_meV_per_atom": 99, "magnetic_order": "none"}, "notes_on_the_results": {"notes": ["The longitudinal e is largest in size along c, at −0.58 C/m². Of that, −1.12 comes from the electrons with the atoms held, and +0.54 from the atoms' shifts, to which the vibration at 197 cm⁻¹ (53% Se and 45% Ga, by kinetic energy) gives +0.51.", "A plate's most nearly longitudinal thickness vibration has a coupling k² of up to 1.6%, with the plate's normal along c. Along it, the static permittivity with the cell held is 17.7, and the stiffness against stretching is 131 GPa. A shear thickness vibration's k² is up to 1.1%, with the normal along b. Its motion is along (x, y, z) = (0.00, 0.00, 1.00), with an e of 0.19 C/m² in size and a stiffness at zero field of 24.6 GPa. The static permittivity along that normal is 15.1.", "In a film that its substrate holds in the plane, the transverse coefficient e₃₁,f, which is the charge on its faces for a stretch in the plane, is up to 0.39 C/m² in size, with the film's normal along (x, y, z) = (0.00, 0.89, 0.45). With that normal, e₃₁,f is −0.39 C/m² for a stretch along (x, y, z) = (0.00, −0.45, 0.89), against −0.06 for one across that. Of the −0.39, −0.89 comes from the electrons with the atoms held, and +0.50 from the atoms' shifts. The harvesting figure e₃₁,f²/ε is up to 1.1 GPa, with the normal along (x, y, z) = (0.00, 0.90, 0.44), where the film's relative permittivity is 15.6.", "In size, the largest longitudinal d is 4.8 pC/N, along c. The largest voltage coefficient g of a plate with electrodes on its faces, which is d over the free crystal's permittivity, both along its normal, is 30.2 mV m/N, along c. The largest shear coefficient of any cut is 7.9 pC/N in size, with the field along b, and the shear in a plane that contains the field. The hydrostatic coefficient, which is the polarisation that an equal pressure on all sides gives, is 3.3 pC/N in size. For a field along the polar axis, in whichever sense gives the larger result, the least of the three principal strain coefficients is −1.2 pC/N.", "A run warned that its k-mesh is coarse for the Berry phase, since the states at two neighbouring points overlap by only 0.77. So e and the figures that follow from it may be off, by an amount that we haven't tested."]}, "run_times": {"this_property": ["r²SCAN DFPT Γ-point phonons, permittivity and Born charges with their ground state (12 atoms, 144 k-points, 972-point k-mesh for the density and further k-points of its own for the field's response): 4.8 min on 16 vCPUs (Intel Xeon).", "r²SCAN single point with Berry-phase polarisation, 7 runs (12 atoms, 7×7×7 k-mesh): 27 to 56 s each on 16 vCPUs (Intel Xeon), summing to 4.7 min.", "Together these used 2.5 vCPU-hours."]}}